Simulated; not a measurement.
{"material": "amorphous SiO₂/largely crystalline HfO₂ with an oxide layer of 50% La and 50% Sm", "family": "dipole layers between amorphous silica and largely crystalline hafnia", "design": {"dopant": "La", "codopant": "Sm", "share": 50}, "added_cations_1e14_per_cm2": {"La": 3.63, "Sm": 3.63}, "method": "Learned potentials made this structure. NEP89 quenched the two films, and PET-MAD relaxed them, and then, with every mass set to 25 u, melted the middle of the stack at 5000 K, held it at 3200 K for 4.5 ps, cooled it to 1400 K in 9 ps and then to 100 K, and relaxed it. r²SCAN in our DFT code at 500 eV (PAW, Γ point, dipole correction) then relaxed it for up to 12 steps, towards 0.12 eV/Å. Atoms tagged 0 stayed where the potentials put them, and those tagged 2 moved as one body. The undoped stacks' and crystalline oxides' values were calculated beforehand in our DFT code, with the same PAW files. A threshold shift is the vacuum step of a blank, which is the same stack with a layer of HfO₂, less this stack's. The learned potential is poor for open 4f shells, so it melted Y in place of Sm, and only the DFT relaxation tells the two apart. There Sm is trivalent, with its 4f electrons held in the core, so their levels are left out of the gap.", "check_against_measurements": "This method missed its check: for six elements, differences between mean shifts were 0.32 V off, where 0.25 was allowed and predicting no change gives 0.44. That supports a large change's direction, and not its size. The other quantities are unchecked. No measured shift was compared for Sm.", "limits": "There is no silicon channel, gate metal or fixed charge, and the layer was put at the interface by hand. The potentials have no explicit long-range electrostatics. PET-MAD's energies favour large dipoles more than r²SCAN's do, so it probably exaggerates differences between layers. The slab's free faces can set its gap. The melt's height is fixed by an assumed volume for each oxide, which the added thickness mostly repeats.", "note": "This is one small glass. Its step scatters from glass to glass by 0.6 to 1.2 V, depending on the layer, so only the mean of many is a prediction. A state's shares are as our DFT code divides it among the atoms, and another division would give other shares.", "caution": "Some of these results are doubtful; see the notes after them.", "zero_of_the_shifts": "The blank only adds HfO₂ to HfO₂, which should shift nothing, yet its vacuum step lies 0.26 ± 0.05 V from that of the stack with no layer, for an unknown cause. So the zero of these shifts is unsure by about that much, and those from the blank were mostly more negative than the measured ones.", "threshold_shift_of_all_cells_V": {"mean": -0.546, "standard_error": 0.072, "cells": 128, "mean_from_the_stack_with_no_layer": -0.282}, "r2SCAN": {"vacuum_step_hafnia_less_silica_eV": -1.574, "slab_gap_eV": 3.94, "highest_filled_state_shares": {"O": 0.92, "Si": 0.0, "Hf": 0.01, "La": 0.05, "Sm": 0.02}, "lowest_empty_state_shares": {"O": 0.4, "Si": 0.0, "Hf": 0.6, "La": 0.0, "Sm": 0.0}, "threshold_shift_V": -0.128, "largest_force_left_eV_per_angstrom": 0.079, "dopants": {"La": {"effective_coordination_number": 4.55, "oxygen_bond_angstrom": 2.39, "share_of_its_oxygens_on_Si": 0.2, "share_of_its_oxygens_on_Hf": 0.6}, "Sm": {"effective_coordination_number": 4.93, "oxygen_bond_angstrom": 2.282, "share_of_its_oxygens_on_Si": 0.47, "share_of_its_oxygens_on_Hf": 0.29}}, "Si_O_Si_bridges": 43, "oxygens_on_one_Si": 10, "O_O_bonds": 0}, "structure_from_the_learned_potentials": {"cell_angstrom": [10.5, 10.5, 29.0], "elements": "O O O O O Si Si Si Si O Si Si O O O O O O O O Si Si O O Si Si O O O O Si O O Si Si O O Si O O Si Si Si Si O Si O O O O O O Si Si O O O Si O O O O O Si O O O O O Si O O Hf O Hf Hf Hf Hf O O O O O O O O O O O Hf O O O O O O O O O O O O O O Hf Hf Hf O O O O O Hf Hf Hf O O O O O Hf Hf Hf Hf Hf Hf O Hf O Hf Hf O O O O O Hf Hf O O Hf O O O La Sm O La O O O Sm O Sm O O O O La O O Sm La O", "tags": "01101001111001001110010101100011110000111111101110000111000000000011100122111121112121122122212112121221121221212121121212212222112211112122211211111111111111111111", "positions_angstrom": [[1.5, 6.109, 8.395], [10.192, 1.851, 11.708], [0.03, 7.842, 9.814], [9.453, 1.032, 5.068], [0.757, 5.407, 14.274], [4.208, 8.184, 6.073], [9.647, 2.476, 5.863], [0.652, 5.725, 12.706], [0.288, 8.279, 11.336], [3.947, 9.656, 10.515], [8.167, 4.486, 9.283], [3.072, 6.487, 8.261], [7.533, 4.379, 7.764], [10.159, 4.578, 12.088], [8.498, 3.562, 5.449], [2.8, 2.696, 7.387], [2.39, 1.538, 9.731], [1.481, 3.544, 10.759], [4.085, 7.685, 12.467], [9.347, 2.106, 7.426], [7.524, 4.675, 6.178], [10.396, 3.343, 11.06], [7.769, 8.031, 7.506], [4.246, 3.408, 10.666], [6.704, 9.218, 7.536], [10.488, 6.667, 8.702], [8.858, 7.735, 15.334], [3.265, 4.152, 5.303], [8.193, 6.123, 5.793], [9.105, 8.671, 5.266], [2.821, 2.596, 10.924], [8.561, 1.42, 15.735], [9.16, 0.518, 9.601], [7.844, 2.784, 16.266], [9.963, 10.041, 5.579], [0.976, 9.902, 5.06], [5.645, 8.907, 6.351], [2.952, 1.328, 8.251], [6.108, 0.694, 10.449], [6.093, 6.941, 15.837], [5.696, 3.904, 11.352], [3.016, 7.148, 11.371], [9.343, 0.544, 11.217], [6.451, 1.012, 11.981], [10.349, 7.142, 12.409], [2.338, 2.895, 5.83], [8.002, 0.504, 12.131], [3.479, 6.752, 9.861], [6.837, 4.457, 10.25], [3.351, 7.867, 7.426], [0.69, 3.065, 5.698], [9.98, 10.101, 7.201], [4.397, 5.188, 5.941], [5.072, 10.27, 9.618], [5.918, 9.082, 8.925], [5.412, 4.988, 12.49], [5.934, 4.643, 5.738], [2.359, 10.478, 5.675], [3.961, 5.355, 7.509], [3.424, 9.337, 5.253], [2.252, 0.192, 7.307], [2.692, 1.472, 5.08], [4.458, 0.77, 8.515], [8.807, 7.499, 6.4], [10.143, 7.243, 7.263], [4.354, 6.725, 5.326], [9.244, 5.736, 9.195], [9.228, 3.387, 9.909], [6.367, 2.625, 12.141], [9.003, 0.622, 7.983], [7.481, 0.161, 7.553], [1.91, 8.419, 11.485], [4.021, 4.989, 23.511], [5.171, 3.238, 23.936], [7.881, 8.615, 19.789], [5.657, 3.432, 18.22], [0.54, 6.77, 18.608], [0.286, 10.095, 18.537], [10.421, 3.248, 23.94], [5.663, 10.28, 16.181], [4.233, 6.627, 19.751], [1.684, 4.942, 18.417], [2.729, 3.246, 23.887], [4.232, 4.918, 17.651], [5.492, 4.99, 22.122], [0.273, 3.659, 16.63], [9.705, 8.23, 19.047], [5.491, 8.491, 22.12], [10.418, 10.247, 23.935], [5.179, 10.242, 18.104], [7.976, 10.245, 23.886], [8.018, 8.495, 21.928], [5.492, 1.493, 22.117], [4.075, 3.118, 19.549], [2.726, 10.243, 23.883], [1.696, 8.526, 18.396], [2.672, 2.844, 15.423], [2.77, 1.498, 21.928], [1.465, 10.331, 20.251], [2.769, 8.497, 21.923], [9.286, 3.14, 20.109], [5.168, 10.242, 23.933], [5.166, 6.74, 23.935], [6.681, 3.36, 20.22], [5.403, 6.738, 17.603], [1.357, 10.248, 22.41], [2.786, 1.401, 19.63], [8.02, 4.994, 21.93], [10.417, 6.744, 23.936], [6.719, 8.502, 18.163], [7.975, 6.748, 23.886], [6.871, 10.257, 20.357], [6.61, 3.242, 22.41], [7.851, 1.604, 19.732], [1.36, 3.248, 22.412], [4.04, 10.154, 19.92], [7.258, 6.758, 20.313], [8.021, 1.497, 21.929], [8.881, 0.099, 18.851], [7.978, 3.245, 23.887], [3.124, 4.9, 19.802], [4.019, 8.491, 23.509], [9.269, 8.494, 23.514], [8.006, 4.89, 19.816], [6.606, 6.741, 22.411], [9.272, 4.994, 23.515], [2.725, 6.746, 23.879], [4.024, 1.491, 23.511], [1.675, 6.727, 20.302], [0.177, 3.438, 18.654], [6.608, 10.243, 22.41], [0.241, 8.497, 22.124], [1.623, 3.22, 20.249], [9.584, 5.371, 18.662], [6.173, 1.435, 18.6], [0.982, 1.557, 18.33], [9.273, 1.497, 23.515], [3.153, 8.348, 19.824], [0.242, 1.5, 22.124], [2.77, 4.992, 21.926], [1.355, 6.746, 22.407], [6.681, 5.209, 18.295], [8.214, 4.096, 15.436], [0.241, 4.996, 22.122], [7.952, 9.471, 16.029], [3.336, 10.102, 12.439], [2.913, 1.759, 12.294], [2.328, 8.533, 16.017], [2.126, 5.91, 12.013], [4.124, 8.379, 17.817], [2.702, 10.359, 14.644], [5.061, 6.441, 13.973], [5.453, 0.316, 13.055], [9.518, 5.746, 15.618], [8.191, 2.923, 17.915], [0.316, 10.012, 16.557], [10.183, 9.725, 11.675], [3.385, 6.547, 15.319], [4.489, 1.491, 15.044], [3.584, 0.953, 17.759], [0.822, 6.682, 16.667], [2.26, 4.849, 16.133], [0.72, 1.641, 15.501], [6.142, 2.826, 16.314]]}, "structure_after_r2SCAN": {"cell_angstrom": [10.5, 10.5, 29.0], "elements": "O O O O O Si Si Si Si O Si Si O O O O O O O O Si Si O O Si Si O O O O Si O O Si Si O O Si O O Si Si Si Si O Si O O O O O O Si Si O O O Si O O O O O Si O O O O O Si O O Hf O Hf Hf Hf Hf O O O O O O O O O O O Hf O O O O O O O O O O O O O O Hf Hf Hf O O O O O Hf Hf Hf O O O O O Hf Hf Hf Hf Hf Hf O Hf O Hf Hf O O O O O Hf Hf O O Hf O O O La Sm O La O O O Sm O Sm O O O O La O O Sm La O", "tags": "01101001111001001110010101100011110000111111101110000111000000000011100122111121112121122122212112121221121221212121121212212222112211112122211211111111111111111111", "positions_angstrom": [[1.5, 6.109, 8.395], [10.283, 1.871, 11.635], [-0.009, 7.913, 9.741], [9.453, 1.032, 5.068], [0.728, 5.59, 14.204], [4.208, 8.184, 6.073], [9.647, 2.476, 5.863], [0.632, 5.784, 12.624], [0.236, 8.317, 11.266], [3.921, 9.635, 10.438], [8.167, 4.515, 9.273], [3.072, 6.487, 8.261], [7.533, 4.379, 7.764], [10.202, 4.559, 12.071], [8.498, 3.562, 5.449], [2.8, 2.696, 7.387], [2.424, 1.556, 9.749], [1.468, 3.641, 10.574], [4.057, 7.798, 12.38], [9.347, 2.106, 7.426], [7.524, 4.675, 6.178], [10.418, 3.374, 10.986], [7.769, 8.031, 7.506], [4.25, 3.536, 10.519], [6.704, 9.218, 7.536], [10.493, 6.68, 8.694], [8.771, 8.149, 14.952], [3.265, 4.152, 5.303], [8.193, 6.123, 5.793], [9.105, 8.671, 5.266], [2.832, 2.749, 10.831], [8.504, 1.73, 15.575], [9.158, 0.535, 9.593], [7.794, 3.09, 16.118], [9.963, 10.041, 5.579], [0.976, 9.902, 5.06], [5.645, 8.907, 6.351], [2.952, 1.328, 8.251], [6.12, 0.682, 10.408], [6.23, 7.173, 15.87], [5.666, 3.994, 11.286], [2.997, 7.217, 11.319], [9.35, 0.602, 11.197], [6.435, 1.078, 11.923], [10.27, 7.15, 12.285], [2.338, 2.895, 5.83], [8.011, 0.658, 12.111], [3.492, 6.773, 9.837], [6.845, 4.535, 10.238], [3.351, 7.867, 7.426], [0.69, 3.065, 5.698], [9.98, 10.101, 7.201], [4.397, 5.188, 5.941], [5.076, 10.253, 9.592], [5.934, 9.063, 8.927], [5.362, 5.062, 12.432], [5.934, 4.643, 5.738], [2.359, 10.478, 5.675], [3.961, 5.355, 7.509], [3.424, 9.337, 5.253], [2.252, 0.192, 7.307], [2.692, 1.472, 5.08], [4.458, 0.77, 8.515], [8.807, 7.499, 6.4], [10.143, 7.243, 7.263], [4.354, 6.725, 5.326], [9.26, 5.746, 9.203], [9.2, 3.392, 9.895], [6.282, 2.686, 12.074], [9.003, 0.622, 7.983], [7.481, 0.161, 7.553], [1.851, 8.457, 11.424], [4.079, 5.323, 23.392], [5.229, 3.572, 23.816], [7.917, 8.962, 19.674], [5.676, 3.732, 18.119], [0.562, 7.093, 18.484], [0.308, 10.41, 18.432], [10.479, 3.582, 23.82], [5.647, 10.59, 16.055], [4.261, 6.97, 19.678], [1.694, 5.278, 18.299], [2.787, 3.58, 23.767], [4.251, 5.256, 17.618], [5.549, 5.323, 22.002], [0.266, 3.91, 16.533], [9.723, 8.546, 18.922], [5.548, 8.825, 22.0], [10.475, 10.581, 23.815], [5.184, 10.572, 17.983], [8.033, 10.579, 23.766], [8.075, 8.829, 21.808], [5.55, 1.826, 21.998], [4.104, 3.429, 19.463], [2.784, 10.576, 23.763], [1.714, 8.85, 18.281], [2.691, 3.102, 15.253], [2.828, 1.832, 21.808], [1.511, 10.627, 20.143], [2.826, 8.83, 21.803], [9.306, 3.464, 19.956], [5.226, 10.575, 23.813], [5.224, 7.073, 23.815], [6.719, 3.68, 20.106], [5.46, 7.062, 17.596], [1.414, 10.582, 22.29], [2.82, 1.729, 19.515], [8.077, 5.328, 21.811], [10.475, 7.078, 23.816], [6.733, 8.86, 18.073], [8.032, 7.082, 23.766], [6.913, 10.597, 20.251], [6.667, 3.576, 22.291], [7.875, 1.923, 19.604], [1.417, 3.582, 22.292], [4.077, 10.494, 19.81], [7.287, 7.096, 20.182], [8.079, 1.831, 21.81], [8.908, 0.414, 18.746], [8.036, 3.579, 23.767], [3.162, 5.232, 19.671], [4.077, 8.824, 23.389], [9.327, 8.828, 23.394], [8.038, 5.217, 19.695], [6.663, 7.075, 22.291], [9.33, 5.328, 23.395], [2.782, 7.08, 23.759], [4.082, 1.825, 23.391], [1.704, 7.057, 20.182], [0.22, 3.76, 18.54], [6.665, 10.577, 22.29], [0.298, 8.83, 22.004], [1.66, 3.562, 20.136], [9.597, 5.697, 18.514], [6.196, 1.741, 18.489], [1.007, 1.865, 18.246], [9.33, 1.831, 23.395], [3.17, 8.695, 19.713], [0.3, 1.834, 22.004], [2.828, 5.325, 21.806], [1.412, 7.079, 22.287], [6.706, 5.506, 18.21], [8.136, 4.389, 15.259], [0.298, 5.329, 22.002], [7.968, 9.831, 15.906], [3.188, 10.272, 12.337], [2.95, 2.019, 12.256], [2.394, 8.847, 15.935], [2.101, 5.969, 11.936], [4.149, 8.702, 17.743], [2.639, 10.673, 14.588], [5.254, 6.691, 13.889], [5.423, 0.377, 12.973], [9.404, 6.135, 15.498], [8.14, 3.231, 17.761], [0.293, 10.321, 16.461], [10.142, 9.756, 11.662], [3.48, 6.9, 15.196], [4.501, 1.788, 14.843], [3.603, 1.299, 17.654], [0.8, 7.048, 16.537], [2.288, 5.149, 15.993], [0.728, 1.915, 15.394], [6.093, 3.129, 16.195]]}, "notes_on_the_results": {"known_limit": "Where our DFT code holds a lanthanide's 4f shell in the core, it uses pslibrary's PAW files with an added f projector. That projector was set by agreement with VASP, so a repeat in VASP isn't wholly independent. "}, "run_times": ["melt and quench of 2 cells with the learned potential PET-MAD, 64 runs (164 atoms): 2,513 to 6,662 s each on 4 vCPUs (AMD EPYC, Intel Xeon).", "r²SCAN relaxation in our DFT code, 128 runs (164 atoms): 166 to 1,082 s each on 16 vCPUs (AMD EPYC, Intel Xeon).", "HSE06 single point in our DFT code, 4 runs (164 atoms): 564 to 1,004 s each on 16 vCPUs (AMD EPYC, Intel Xeon)."]}